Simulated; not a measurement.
{"title": "Al dissolved in MoSi₂", "series": ["Al in silicides, between the sites", "Al in silicides, on a metal's site", "Al in silicides, on a non-metal's site", "Guests in MoSi₂, between the sites", "Guests in MoSi₂, on the Mo site", "Guests in MoSi₂, on the Si site"], "method": "Plane-wave PAW DFT in our DFT code, in a neutral periodic cell of the ideal crystal, of fixed size, at 0 K, with no zero-point energy or spin–orbit coupling. The learned potential PET-OMat-S 1.0 proposed starting structures, and gives none of the values. r²SCAN relaxed them with quicker settings: a 2×2×2 k-mesh, a smearing of 0.2 eV, coarser grids, larger cores for a host's late metals, and plane waves that fade out around 390 eV. r²SCAN's energies are single points at those structures, on a 5×5×5 mesh (interpolated from a coarser one) with that cutoff at 450 eV and a search for lower electronic and magnetic states, and are extrapolated from a smearing of 0.1 eV to none. PBEsol, RPBE and optB86b-vdW gave single points on the coarse mesh, with spin only where r²SCAN has moments and with those structures stretched to each one's own lattice, and take r²SCAN's correction for the mesh.", "definitions": "A solution energy is that of putting one guest atom in the crystal, and is positive where that costs energy. The guest comes from face-centred cubic Al. A removed host atom goes to a reservoir at either of two limits. Each is where the host meets that pure element (body-centred cubic Mo; diamond-cubic Si) or, if that comes first, where the other element's vacancies cost nothing. Each method has its own limits, which are named as in r²SCAN. These are outer bounds, which ignore antisites, the host's other compounds and any that the guest would form. A relaxation volume is by how much the defect would swell the crystal at a fixed shape (which the bulk modulus also assumes), from the cell's pressure. The strain energy is roughly what that swelling would take off the solution energy, and hasn't been taken off. A route's highest saddle includes the making of any vacancy, and so is its activation energy in equilibrium, along its easiest direction. Routes and sites that aren't listed aren't compared, and may be lower.", "known_errors": "These solution energies haven't been checked against measurements. Interstitials' barriers in compounds haven't been checked against measurements. In compounds, activation energies were on average 51% off the measured ones, and 9 of 10 were too high. That misses our mark for the values. In tests, a final mesh 1.6 times as dense moved 9 solution energies by 0.03 eV on average (0.9% of their size, and 0.06 eV at most). Cells of twice the size moved 15 solution energies by 0.05 eV on average (1.4% of their size, and 0.19 eV at most). VASP in our DFT code's place moved 9 solution energies by 0.01 eV on average (0.3% of their size, and 0.03 eV at most).", "doubts": ["Some of these results are doubtful; see the notes after them."], "host": {"name": "MoSi₂", "structure": "tetragonal MoSi₂ type", "space_group": "I4/mmm (139)", "r²SCAN lattice constants, Å": [3.202, 3.202, 7.819], "r²SCAN bulk modulus, GPa": 219, "supercell": "192 sites, at least 15.01 Å from their images", "formation energy, eV per atom": {"r²SCAN": -0.47, "PBEsol": -0.6, "RPBE": -0.46, "optB86b-vdW": -0.46}, "r²SCAN mean Bader charges, e": {"Mo": 0.15, "Si": -0.08}, "r²SCAN chemical potentials, in eV from the pure elements'": {"Mo-rich": {"Mo": 0.0, "Si": -0.71}, "Si-rich": {"Mo": -1.41, "Si": 0.0}}}, "sites": {"on the Mo site": {"solution energy, eV": {"against pure Mo": {"r²SCAN": 3.81, "PBEsol": 3.54, "RPBE": 3.44, "optB86b-vdW": 3.46}, "Mo-rich": {"r²SCAN": 3.81, "PBEsol": 3.54, "RPBE": 3.44, "optB86b-vdW": 3.46}, "Si-rich": {"r²SCAN": 2.4, "PBEsol": 1.74, "RPBE": 2.06, "optB86b-vdW": 2.08}}, "agreement": "r²SCAN, PBEsol, RPBE and optB86b-vdW put its value against pure Mo from 3.44 to 3.81 eV, a spread of 10% of r²SCAN's value.", "in r²SCAN": {"guest's nearest atoms' distances, Å": {"Si": [2.66, 2.66, 2.68, 2.68, 2.68, 2.68, 2.68, 2.68, 2.68, 2.68], "Mo": [3.17, 3.17, 3.17, 3.17]}, "guest's Bader charge, e": 2.02, "guest's Bader volume, Å³": 5.6, "guest's moment, μB": 0.0, "relaxation volume, Å³": 3.2, "those distances in the perfect crystal, Å": {"Si": [2.6, 2.6, 2.6, 2.6, 2.6, 2.6, 2.6, 2.6, 2.62, 2.62], "Mo": [3.2, 3.2, 3.2, 3.2]}, "guest's distance from the site, Å": 0.0, "largest move of a host atom, Å": 0.08, "strain energy of the fixed cell, eV": 0.0, "atoms around the guest (x y z from it, Å)": "Si 0.00 0.00 2.66; Si 0.00 0.00 -2.66; Si 1.66 1.66 -1.30; Si -1.66 1.66 1.30; Si 1.66 1.66 1.30; Si -1.66 1.66 -1.30; Si 1.66 -1.66 -1.30; Si 1.66 -1.66 1.30; Si -1.66 -1.66 -1.30; Si -1.66 -1.66 1.30; Mo -3.17 0.00 0.00; Mo 0.00 3.17 0.00; Mo 0.00 -3.17 0.00; Mo 3.17 0.00 0.00"}}, "on the Si site": {"solution energy, eV": {"against pure Si": {"r²SCAN": -0.02, "PBEsol": 0.26, "RPBE": 0.04, "optB86b-vdW": 0.03}, "Mo-rich": {"r²SCAN": -0.72, "PBEsol": -0.64, "RPBE": -0.65, "optB86b-vdW": -0.66}, "Si-rich": {"r²SCAN": -0.02, "PBEsol": 0.26, "RPBE": 0.04, "optB86b-vdW": 0.03}}, "agreement": "r²SCAN, PBEsol, RPBE and optB86b-vdW put its value against pure Si from -0.02 to 0.26 eV, and differ on its sign.", "in r²SCAN": {"guest's nearest atoms' distances, Å": {"Si": [2.58, 2.62, 2.62, 2.62, 2.62, 3.18, 3.18, 3.18, 3.18], "Mo": [2.64, 2.66, 2.66, 2.66, 2.66]}, "guest's Bader charge, e": 1.96, "guest's Bader volume, Å³": 5.3, "guest's moment, μB": 0.0, "relaxation volume, Å³": 2.2, "those distances in the perfect crystal, Å": {"Si": [2.58, 2.63, 2.63, 2.63, 2.63, 3.2, 3.2, 3.2, 3.2], "Mo": [2.6, 2.6, 2.6, 2.6, 2.62]}, "guest's distance from the site, Å": 0.02, "largest move of a host atom, Å": 0.04, "strain energy of the fixed cell, eV": 0.0, "atoms around the guest (x y z from it, Å)": "Si 0.00 0.00 -2.58; Si 1.60 1.60 1.32; Si -1.60 1.60 1.32; Si 1.60 -1.60 1.32; Si -1.60 -1.60 1.32; Mo 0.00 0.00 2.64; Mo 1.63 1.63 -1.34; Mo 1.63 -1.63 -1.34; Mo -1.63 1.63 -1.34; Mo -1.63 -1.63 -1.34; Si 3.18 0.00 -0.03; Si 0.00 3.18 -0.03; Si 0.00 -3.18 -0.03; Si -3.18 0.00 -0.03"}}, "added, as an interstitial": {"solution energy, eV": {"r²SCAN": 4.99, "PBEsol": 5.11, "RPBE": 4.84, "optB86b-vdW": 4.82}, "agreement": "r²SCAN, PBEsol, RPBE and optB86b-vdW put it from 4.82 to 5.11 eV, a spread of 6% of r²SCAN's value.", "in r²SCAN": {"form": "The guest is on a site of Si, 0.1 Å from its centre. An atom of Si (3.7 Å from the guest) lies off the sites, 2.18 Å from an atom of Si.", "guest's nearest atoms' distances, Å": {"Si": [2.5, 2.56, 2.58, 2.63, 2.68, 3.13, 3.13], "Mo": [2.58, 2.65, 2.66, 2.69, 2.71]}, "guest's moment, μB": 0.0, "relaxation volume, Å³": 20.9, "atoms around the guest (x y z from it, Å)": "Si -1.69 -1.19 1.40; Si -0.07 -0.05 -2.55; Mo 1.56 1.58 -1.31; Si 1.54 1.57 1.35; Si 1.57 -1.60 1.38; Mo 1.59 -1.65 -1.33; Mo -1.71 1.56 -1.30; Si -1.68 1.60 1.35; Mo -0.05 -0.02 2.69; Mo -1.71 -1.68 -1.27; Si 3.13 -0.04 0.00; Si -0.07 3.13 0.00; Si 0.38 -3.23 -0.05; Si -3.33 0.00 -0.03", "strain energy of the fixed cell, eV": 0.12}}}, "notes_on_the_results": {"doubts": ["In r²SCAN the guest and a vacancy on the Si sites still repel by 0.28 eV when 4.52 Å apart. If that comes from the cell's size, that site's solution, binding and activation energies are off by up to as much.", "The route as an interstitial has doubts, which its own record lists.", "The route by Si vacancies has doubts, which its own record lists."]}, "run_times": ["r²SCAN relaxation of the perfect supercell, in our DFT code (192 atoms): 129 s on 16 vCPUs (AMD EPYC).", "r²SCAN single points at the full cutoff, on the fine mesh with a search for lower electronic states, and on the coarse mesh, in our DFT code, 7 runs (192 to 193 atoms): 697 to 1,083 s each on 32 vCPUs (AMD EPYC).", "single points in PBEsol, RPBE, optB86b-vdW, in our DFT code, 4 runs (192 to 193 atoms): 216 to 1,637 s each on 8 vCPUs (AMD EPYC).", "relaxations of a reference crystal or molecule in each functional, in our DFT code, 8 runs (1 to 8 atoms): 5 to 59 s each on 8 vCPUs (AMD EPYC).", "a search for single sites' forms with the learned potential PET-OMat-S 1.0, which only proposes structures, 2 runs (192 atoms): 56 to 57 s each on 4 vCPUs (Intel Xeon).", "r²SCAN relaxations of one site, in our DFT code, 2 runs (192 atoms): 169 to 192 s each on 8 vCPUs (AMD EPYC).", "a search for forms and paths with the learned potential PET-OMat-S 1.0, which only proposes structures (193 atoms): 1,379 s on 8 vCPUs (AMD EPYC).", "a stretch of the search for the lowest path, which is many r²SCAN relaxations and elastic bands, in our DFT code, 3 runs (193 atoms): 3 to 2,974 s each on 16 vCPUs (AMD EPYC)."]}